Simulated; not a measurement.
{"property": "adsorption energy beyond DFT", "adsorbate": "SiCl4", "adsorbate_name": "silicon tetrachloride", "adsorbate_formula": "Cl4Si", "surface": "bare θ-TaN(0001), ending in Ta", "series": ["Adsorption of the chlorosilanes on bare θ-TaN(0001), ending in Ta, changing the number of Cl", "Adsorption of the compounds SiX4 on bare θ-TaN(0001), ending in Ta, changing the ligands", "Adsorption of the compounds MCl4 on bare θ-TaN(0001), ending in Ta, changing the central atom M", "Adsorption of SiCl4 on the bare close-packed faces of TiN, TaN and WC, changing the compound"], "definition": "The energy of the slab with one adsorbate, less those of the relaxed clean slab and the free adsorbate, so that a negative one means binding. It has no zero-point, thermal or spin–orbit term.", "slab": "The slab was cut from the bulk crystal, with 7 atomic layers, and Ta outermost on both sides. The lowest 3 are held at the bulk's places. Its cell has 48 Ta and 36 N, and one adsorbate on one side, which is 1.12 per nm².", "structures": "A value beyond DFT is from single points on r²SCAN+rVV10's lattice and structures, and not at its own minimum. The structure with the adsorbate is the lowest found in which it stays whole, from poses that learned potentials proposed. 3 of its Cl are each bonded to 1 Ta of the surface.", "methods": {"RPA": "Exact exchange and the RPA's correlation on PBEsol's orbitals, with PAW, cutoffs of 570 eV for the orbitals and 200 eV for the response, and the DFT code's own corrections for that cutoff and for the mesh. It takes the whole slab, without spin, in a cell 28 Å high, with a shifted 2×2 mesh, and the free adsorbate in a box. The slab has Fermi–Dirac smearing of 0.1 eV.", "the functionals": "Plane-wave PAW DFT, with a dipole correction and Gaussian smearing of 0.2 eV, extrapolated to none. r²SCAN+rVV10 relaxed the slabs at a cutoff of 570 eV with a shifted 2×2 mesh, and their energies are single points with a shifted 3×3 mesh. rev-vdW-DF2 and vdW-DF2 each relaxed the lowest structure and its references again, with no search of its own (so a looser form may be lower in it) and with the slab scaled to its own lattice, at 510 eV (570 for vdW-DF2). The free adsorbate is in a box, at Γ with 0.01 eV of smearing. The DFT code's cutoffs are the middle of a smooth edge, and its single points have its search for lower electronic states. The slab's runs have no spin."}, "known_errors": {"beyond DFT": "This sort of face and adsorbate is unchecked against measurements. In tests of convergence alone, a finer mesh or a higher response cutoff moved the RPA by 0.01 eV (1%) on average.", "the functionals": "Against 5 measured energies of small molecules on RuO₂, IrO₂ and TiN, r²SCAN+rVV10 failed our check. It missed them by 0.47 eV on average (41% of their mean), mostly binding too strongly. The other methods' errors in the energies were 31% in rev-vdW-DF2, 17% in vdW-DF2 and 36% in RPBE. None of those adsorbates had Cl or Si. Against the RPA on its own structures, on Cu, Ru, Mo and TiN, r²SCAN+rVV10 bound molecules more strongly by 0.42 eV on average (44%, in 38 cases), and atoms and radicals by 0.45 eV (12%, in 17). rev-vdW-DF2 did so by 21% and 13%. In 70 random cases, two searches that were at least as thorough as this one differed by over 0.05 eV in five (by up to 1.2 eV, or about 50%), and in a sixth only one of them found a minimum with the molecule whole. So a lower structure is missed in a few per cent or more. In 25 cases, 1.3 to 2 times the area moved the energy by 0.02 eV on average (1%), and 0.19 at most. On ten metallic faces two more held layers moved CO's and O's energies by 0.06 eV on average (2%), and by 0.13 at most."}, "notes": ["θ-TaN has the structure of WC, and isn't the usual hexagonal phase, ε. Barrier films are mostly cubic or amorphous.", "The energies here count from a higher, metastable form.", "In r²SCAN+rVV10 the search also met a lower product of a reaction, so the whole adsorbate is at best metastable."], "doubts": ["Some of these results are doubtful; see the notes after them."], "adsorption_energy_eV": {"RPA": -0.35, "r²SCAN+rVV10": -0.79}, "agreement": "All the methods agree on the sign.", "structure": {"about": "In Å, from the slab's nearest atom, with z along the outward normal.", "cell_ang": [[10.15, 0.0, 0.0], [-5.075, 8.79, 0.0], [0.0, 0.0, 30.0]], "adsorbate": ["Si 0.86 1.48 3.40", "Cl 0.85 1.48 5.43", "Cl 2.78 1.49 2.69", "Cl -0.11 -0.18 2.68", "Cl -0.11 3.16 2.69"], "nearest_atoms_of_the_slab": ["Ta 0.00 0.00 0.00", "Ta 0.00 2.99 0.00", "Ta 2.59 1.49 0.00", "Ta 0.02 -2.92 -0.06", "Ta -2.54 -1.44 -0.06", "Ta -2.54 4.43 -0.06", "Ta 5.11 0.02 -0.06", "Ta 0.02 5.91 -0.06", "Ta 5.11 2.97 -0.06", "Ta -2.55 1.49 -0.07"]}, "notes_on_the_results": {"doubts": ["A value beyond DFT lies unusually far from the other methods', or has an unusually large counterpoise correction, so a fault in its runs can't be ruled out."]}, "run_times": ["the RPA on PBEsol's orbitals, in the DFT code, 2 runs (84 to 89 atoms): 236 to 243 s each on one H100.", "the RPA on PBEsol's orbitals, for the free adsorbate, in the DFT code (5 atoms): 21 s on one H100."]}